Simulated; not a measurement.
{"formula": "CmIr2", "space_group": "Fd-3m", "property": "Bader charges", "method": {"name": "r²SCAN, with Bader's analysis of the density", "program": "our DFT code", "known_error": "In our tests on over 100 crystals, our DFT code's and VASP's mean charges of an element differed by 0.01 e in the median, and by about 0.3 e at most, in perchlorates, where our DFT code's match a calculation with all the electrons."}, "notes": ["A Bader charge is not an oxidation state: in a salt it's usually smaller, and in an alloy it also counts how the atoms share the space.", "Our own script averages the atoms' charges, and gives any maximum of the density on a bond between two like atoms of a non-metal or metalloid to those atoms.", "Electrons between the atoms, as in an electride, count as an atom's unless the density has a maximum there.", "The values leave out spin–orbit coupling.", "The remaining notes are on the crystal's structure and ground state.", "Nearly all the compounds of Cm from which the hull is built are copies of like elements' compounds, so a missing competing phase is likelier than usual.", "r²SCAN can choose the wrong magnetic order in a metal."], "caution": "The crystal's structure or ground state is in some doubt; see the notes after the results.", "structure": {"origin_choice": 2, "cell": {"a": 7.591}, "sites": [["Cm", "8a", 0.125, 0.125, 0.125], ["Ir", "16d", 0.5, 0.5, 0.5]], "relaxed_in": "r²SCAN", "starting_structure": "a measured one from the Crystallography Open Database"}, "values": {"mean_charges_e": {"Cm": 1.44, "Ir": -0.72}, "mean_basin_volumes_Å3": {"Cm": 17.6, "Ir": 18.5}}, "ground_state": {"method": "r²SCAN", "program": "our DFT code", "energy_above_hull_meV_per_atom": 0, "magnetic_order": "ferromagnetic"}, "notes_on_the_results": {"notes": ["The remaining notes are on the crystal's structure and ground state.", "Spin–orbit coupling takes the ground state's density of states at the Fermi level from 0.45 to 0.65 per eV per atom. So large a change may come from a sharp peak, and is then unreliable."]}, "run_times": {"this_property": ["Our DFT code, r²SCAN single point with Bader charges (6 atoms, 1,024 k-points, spin-polarised): 19 s on 4 vCPUs (AMD EPYC)."]}}